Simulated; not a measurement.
{"formula": "C22H28N4O6", "space_group": "P-1", "property": "effective masses", "method": {"name": "r²SCAN+rVV10 without spin–orbit coupling or phonons, as the bare bands' conductivity masses, averaged over each edge's carriers at 300 K", "program": "The DFT code and BoltzTraP2 26.3.1"}, "notes": ["A carrier's mass is the harmonic mean over directions.", "The distance to the next band is the least at one k-point, among the states within 0.1 eV of the edge.", "A density-of-states mass gives the effective density of states at 300 K, and can lie under the conductivity mass where a band isn't parabolic.", "Values are capped at 50 mₑ. A heavier mass is only rough, and the interpolation's noise can make it far too light.", "Coordinates of k are in the reciprocal axes of the conventional cell.", "The remaining notes are on the crystal's structure and ground state.", "In a crystal of molecules, the gap in r²SCAN+rVV10 was typically 35 to 45% narrower than by G₀W₀ in our tests."], "caution": "Some of these results are doubtful; see the notes after them.", "values": {"electron_mass_mₑ": 3.1, "electron_masses_by_direction_mₑ": {"at 4° from a": 1.5, "at 7° from c": 3.2, "normal to the ac plane": "over 50"}, "electron_density_of_states_mass_mₑ": 4.2, "effective_density_of_conduction_states_at_300_K_per_cm3": 2.1e+20, "conduction_bottom_at": "zone-boundary point k = (0.5, −0.5, 0)", "distance_to_the_next_conduction_band_eV": 0.15, "hole_mass_mₑ": "over 50", "hole_masses_by_direction_mₑ": {"at 2° from a": 49, "at 11° from b": "over 50", "at 4° from the normal to the ab plane": "over 50"}, "hole_density_of_states_mass_mₑ": 17, "effective_density_of_valence_states_at_300_K_per_cm3": 1.8e+21, "valence_top_at": "zone-boundary point k = (0, 0.5, −0.5)", "distance_to_the_next_valence_band_eV": 0.1}, "structure": {"cell": {"a": 5.126, "b": 10.817, "c": 10.761, "alpha": 120.15, "beta": 92.78, "gamma": 100.07}, "sites": [["C", "2i", 0.0374, 0.453, 0.2668], ["C", "2i", 0.0553, 0.3412, 0.3075], ["C", "2i", 0.1234, 0.3478, 0.7209], ["C", "2i", 0.1375, 0.4534, 0.6827], ["C", "2i", 0.1738, 0.8407, 0.6417], ["C", "2i", 0.2106, 0.5743, 0.144], ["C", "2i", 0.2129, 0.4662, 0.177], ["C", "2i", 0.3156, 0.8721, 0.0604], ["C", "2i", 0.3704, 0.9948, 0.0299], ["C", "2i", 0.3932, 0.9882, 0.5419], ["C", "2i", 0.4005, 0.8597, 0.563], ["H", "2i", 0.02, 0.1826, 0.4218], ["H", "2i", 0.0821, 0.7938, 0.1526], ["H", "2i", 0.1859, 0.9437, 0.7447], ["H", "2i", 0.1949, 0.9709, 0.4846], ["H", "2i", 0.1988, 0.9769, 0.9533], ["H", "2i", 0.2523, 0.2707, 0.6815], ["H", "2i", 0.2782, 0.4588, 0.6125], ["H", "2i", 0.3485, 0.6976, 0.6842], ["H", "2i", 0.343, 0.5907, 0.0751], ["H", "2i", 0.346, 0.392, 0.1331], ["H", "2i", 0.3652, 0.0977, 0.1286], ["H", "2i", 0.3816, 0.7582, 0.4577], ["H", "2i", 0.4186, 0.0881, 0.6496], ["H", "2i", 0.4065, 0.1204, 0.3742], ["O", "2i", 0.1122, 0.8785, 0.1331], ["O", "2i", 0.2735, 0.31, 0.318], ["O", "2i", 0.4423, 0.7767, 0.0219], ["N", "2i", 0.0476, 0.6671, 0.1952], ["N", "2i", 0.1708, 0.7216, 0.6688]], "relaxed_in": "r²SCAN+rVV10", "starting_structure": "a measured one from the Crystallography Open Database"}, "ground_state": {"method": "r²SCAN+rVV10", "program": "dft", "energy_above_hull_meV_per_atom": 146, "magnetic_order": "none"}, "notes_on_the_results": {"notes": ["Electrons, whose edge lies at the zone-boundary point k = (0.5, −0.5, 0): 1.52 mₑ at 4° from a, 3.16 at 7° from c and 700 normal to the ac plane, with a harmonic mean of 3.07. Their density-of-states mass, with all bands and valleys, is 4.16 mₑ. At the edge's own wavevector, the next band lies 0.30 eV higher. Among the states within 0.1 eV of the edge, that vertical distance falls to about 0.15 eV.", "Holes, whose edge lies at the zone-boundary point k = (0, 0.5, −0.5): 48.8 mₑ at 2° from a, 550 at 11° from b and 790 at 4° from the normal to the ab plane, with a harmonic mean of 130. Their density-of-states mass, with all bands and valleys, is 17.2 mₑ. At the edge's own wavevector, the next band lies 0.16 eV lower. Among the states within 0.1 eV of the edge, that vertical distance falls to about 0.10 eV.", "HSE06 puts the conduction bottom at zone-boundary point k = (0.5, 0, 0), so the electrons' masses may differ from these.", "HSE06 puts the valence top at zone-boundary point k = (0.5, 0, 0), so the holes' masses may differ from these.", "The remaining notes are on the crystal's structure and ground state.", "Its volume ends 5% smaller than in the measured structure from which it began. The calculation leaves out thermal and zero-point expansion."], "on_the_method": {"known_error": "We have no test on crystals of molecules or on bands as narrow as its electrons' and holes', whose masses depend strongly on the functional, and whose real carriers often hop as small polarons."}}, "run_times": {"this_property": ["r²SCAN+rVV10 single point with band energies, 5 runs (60 atoms, 24 k-points): from 14 s (bands at 58 k-points) to 46 s (bands at 320 k-points) on 16 vCPUs (AMD EPYC), summing to 2.6 min.", "BoltzTraP2, band interpolation and Boltzmann transport (60 atoms, 8 bands, 540 irreducible k-points): 8 s on 4 vCPUs (AMD EPYC).", "Together these used 43 vCPU-minutes."]}}